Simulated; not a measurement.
{"formula": "YbVO4", "space_group": "I4_1/amd", "property": "relaxed structure and ground state", "method": {"name": "B3LYP", "program": "dft", "in_general": "The crystal is relaxed with density functional theory in a plane-wave PAW code, using B3LYP, a hybrid functional that was fitted to molecules, with a fifth of exact exchange, with spin. DFT starts from a learned potential's guess (PET-MAD or PET-OMat) where that lies near the starting structure, and from the starting structure too where the guess goes far. A few collinear magnetic orders are tried wherever a moment survives, and the relaxation keeps the starting symmetry unless such an order lowers it. All this is at 0 K, for perfectly ordered crystals, without zero-point energy, spin–orbit coupling, a Hubbard U or long-range dispersion forces. Here r²SCAN relaxes each crystal first and searches its magnetic orders. B3LYP then relaxes it again on a coarser k-mesh, and its energy is corrected to the usual mesh by the change that r²SCAN shows between the two. In HSE06, where we tested it, that leaves an error of about 2 meV per atom in an insulator, and up to 20 in a metal. Where both functionals give a crystal no moments and a gap of over 0.15 eV, and r²SCAN shows that the coarser mesh displaces its structure, that is corrected in the same way."}, "notes": ["Yb's 4f electrons are in the valence. Functionals often place such levels poorly, and we haven't tested B3LYP on them."], "caution": "Some of these results are doubtful; see the notes after them.", "values": {"volume_Å3_per_atom": 13.21, "density_g_per_cm3": 6.03, "band_gap_eV": 4.01, "magnetic_order": "ferromagnetic", "net_spin_moment_μB_per_formula_unit": 1.0, "largest_atomic_spin_moment_μB": 0.99}, "structure": {"origin_choice": 2, "cell": {"a": 7.104, "c": 6.281}, "sites": [["Yb", "4a", 0, 0.75, 0.125], ["V", "4b", 0, 0.25, 0.375], ["O", "16h", 0, 0.0651, 0.2017]], "relaxed_in": "B3LYP", "starting_structure": "a calculated one from the Materials Project", "before_relaxation": {"space_group": "I4_1/amd", "origin_choice": 2, "cell": {"a": 7.285, "c": 6.414}, "sites": [["Yb", "4a", 0, 0.75, 0.125], ["V", "4b", 0, 0.25, 0.375], ["O", "16h", 0, 0.0632, 0.2066]]}}, "notes_on_the_results": {"notes": ["Relaxed YbVO₄: space group I4_1/amd, 12 atoms in the primitive cell, 13.21 Å³ per atom, 6.03 g/cm³", "Neighbours: Yb has 8 O (4 at 2.29 and 4 at 2.44 Å) [distorted YbO₈ triangular dodecahedron]. V has 4 O at 1.71 Å [VO₄ tetrahedron, angles 101 to 114°]. O has 1 V at 1.71 Å and 2 Yb at 2.29 and 2.44 Å. The shortest Yb–V distance is 3.14 Å, Yb–Yb 3.88 Å and V–V 3.88 Å.", "Formation energy: −3.118 eV per atom, from fcc Yb (space group Fm-3m), bcc V (space group Im-3m) and O₂ molecules.", "Magnetism: undecided, since an order that lay near or below parallel spins in rougher runs has no final run on this structure. The results here are for the lowest that has one, which is ferromagnetic, with a net moment of 1.00 μB per formula unit (μ₀M = 0.147 T). That doubt is from r²SCAN's search. The moments within atomic spheres, whose radii are about 0.4 of each atom's shortest bond and so grow with it, are Yb 0.99 μB. r²SCAN searched the magnetic orders from 13 collinear starts, and its best with opposed spins was then relaxed in B3LYP too. In B3LYP that lies 164 meV per Yb above parallel spins.", "This order strains the crystal by up to 0.2% and shifts atoms by up to 0.01 Å, which is averaged out in the structure above. Before that averaging, Yb has 8 O at 2.28 to 2.46 Å.", "r²SCAN had relaxed the crystal to 12.89 Å³ per atom.", "Band gap (B3LYP): 4.01 eV on the run's own k-mesh. The search for edges between its points didn't find this state of the orbitals again, so the gap may be smaller."], "on_the_method": {"caveats": ["The search for edges between its points didn't find this state of the orbitals again, so the gap may be smaller."]}}, "run_times": {"this_calculation": ["r²SCAN single point, 22 runs: from 15 s (12 atoms, 5×5×5 k-mesh, light settings) to 15 min (24 atoms, 128 k-points, spin-polarised) on 4 vCPUs, summing to 57 min.", "r²SCAN single point, 12 runs (spin-polarised): from 32 s (24 atoms, 64 k-points, light settings) to 8.1 min (24 atoms, 128 k-points) on 16 vCPUs, summing to 36 min.", "r²SCAN relaxation, 7 runs (spin-polarised): from 38 s (12 atoms, 256 k-points, 5 steps) to 7.7 min (24 atoms, 63 k-points, 2 steps) on 16 vCPUs, summing to 28 min.", "r²SCAN relaxation, 3 runs (spin-polarised): from 5.1 min (12 atoms, 576 k-points, 3 steps) to 14 min (24 atoms, 63 k-points, 6 steps) on 4 vCPUs, summing to 28 min.", "B3LYP single point, 5 runs (spin-polarised): from 97 s (12 atoms, 45 k-points) to 24 min (24 atoms, 32 k-points) on 16 vCPUs (AMD EPYC), summing to 56 min.", "PBEsol+U single point, 2 runs (24 atoms, 9 k-points, spin-polarised): 24 to 69 s each on 4 vCPUs (AMD EPYC).", "B3LYP relaxation, 2 runs (24 atoms, 32 k-points, spin-polarised, 7 steps): 41 to 54 min each on 16 vCPUs (AMD EPYC).", "r²SCAN single point with band energies, 2 runs (12 atoms, 256 k-points, spin-polarised): 70 s (bands at 50 k-points) and 92 s (bands at 245 k-points) on 16 vCPUs (Intel Xeon).", "B3LYP single point with band energies (12 atoms, 45 k-points, bands at 4 k-points, spin-polarised): 2.2 min on 16 vCPUs (AMD EPYC).", "Together these used 65 vCPU-hours."]}}